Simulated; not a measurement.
{"formula": "CuSCN", "space_group": "Pbca", "property": "the gap in a hybrid that is tuned to an exact condition in this crystal", "method": {"name": "an optimally tuned hybrid, starting from the crystal as relaxed in r²SCAN", "program": "Our DFT code; Quantum ESPRESSO 7.5 and the patched development version 8.0dev_s227 for the tuning; Wannier90 4.0.3", "run_in": "an optimally tuned hybrid with spin–orbit coupling", "in_general": "It is a PBE-based variant of Wing et al.'s hybrid (arXiv:2012.03278). Exact exchange has a share 1/ε∞ at long range. At short range it is tuned until removing an electron from a valence Wannier function costs its level's depth. Elements beyond Ni bring spin–orbit coupling. On 16 simple solids' measured cells, ours missed measured gaps by 0.13 eV on average, 0.4 at worst, allowing for omitted zero-point motion. Quantum ESPRESSO gives the energies, Wannier90 the function, pydefect the images' term and our DFT code the bands. Our own scripts find the share and the function's level and spread, and take spin–orbit coupling and off-mesh edges from a simpler hybrid.", "caveats": ["With r²SCAN's permittivity in place of a hybrid's, this version's gaps lay 0.1 eV under the published method's on average in 16 solids, and 0.3 eV under at most."]}, "notes": ["The crystal as relaxed in r²SCAN was calculated, with no atom moved, in a hybrid based on PBE whose share of exact exchange changes smoothly with the distance between electrons, from one value to another, and is half-way at 1.3 Å. That distance, set by a range parameter of 0.2 per bohr, is held fixed. Quantum ESPRESSO and Wannier90 tuned the share, and our DFT code gave the bands.", "The share at short range was tuned on a Wannier function of the topmost isolated valence bands (5 per formula unit), the one whose mean level was highest in a first trial. Its centre is at Cu, and its spread is 2.98 Å²."], "caution": "Some of these results are doubtful; see the notes after them.", "structure": {"cell": {"a": 6.581, "b": 10.969, "c": 7.146}, "sites": [["Cu", "8c", 0.1411, 0.1858, 0.1534], ["C", "8c", 0.1379, 0.5755, 0.7956], ["N", "8c", 0.1186, 0.0221, 0.2336], ["S", "8c", 0.1698, 0.7149, 0.8814]], "relaxed_in": "r²SCAN", "starting_structure": "a calculated one from the Materials Project"}, "values": {"band_gap_by_the_optimally_tuned_hybrid_in_eV": 4.26, "excess_of_the_least_direct_gap_over_the_band_gap_by_the_optimally_tuned_hybrid_in_eV": 0.08, "tuned_share_of_exact_exchange_at_short_range_in_%": 26.5, "spread_of_the_Wannier_function_that_it's_tuned_on_in_Å²": 2.98}, "notes_on_the_results": {"notes": ["At long range the share is 20.8%, the inverse of the electronic permittivity, which by perturbation theory in r²SCAN is 4.82, the mean of the principal values 3.96, 4.24 and 6.26. One share is a rough description of screening that differs so much by direction.", "In exact theory, taking an electron out of the highest filled level costs just that level's depth. A solid's bands are too spread out to show whether a hybrid obeys this, so it is asked of the function. In a cell of 64 atoms, with 0.43 eV added for the hole's periodic images, taking the electron out cost 0.10 eV more than the depth at a share of 24%, and 0.06 eV less than the depth at a share of 28%. A straight line through those gives the tuned share, 26.5%. An error of a tenth in the images' term would move that by 1.1 points.", "Band gap in the tuned hybrid, with spin–orbit coupling: 4.26 eV, indirect, from Γ to a point near k = (0, 0.5, 0.41). The least direct gap is 4.35 eV, at Γ. Without the coupling the band gap is 4.27 eV. The change that the coupling makes was found on a coarser k-mesh. Here k is in the reciprocal axes of the conventional cell."]}, "run_times": {"this_calculation": ["Our DFT code, r²SCAN DFPT permittivity and Born charges with their ground state (32 atoms, 36 k-points, further k-points of its own for the field's response): 28 s on 16 vCPUs (Intel Xeon).", "pydefect, image-charge correction: 1 s on 4 vCPUs (Intel Xeon).", "Our DFT code, PBE-based global hybrid single point with band energies (32 atoms, 24 k-points, bands at 5 k-points): 3.7 min on 32 vCPUs (AMD EPYC).", "Our DFT code, PBE-based global hybrid single point with band energies (32 atoms, 8 k-points, bands at 5 k-points): 3.8 min on 16 vCPUs (Intel Xeon).", "Our DFT code, range-separated hybrid single point (32 atoms, 24 k-points): 1.9 min on 32 vCPUs (AMD EPYC).", "Our DFT code, range-separated hybrid single point (32 atoms, 8 k-points): 1.8 min on 16 vCPUs (Intel Xeon).", "Our DFT code, r²SCAN+SOC single point with band energies (32 atoms, 18 k-points, with a search for the band edges over many further k-points): 27 s on 16 vCPUs (AMD EPYC).", "Our DFT code, PBE-based global hybrid+SOC single point with band energies (32 atoms, 8 k-points, bands at 1 k-point): 8.8 min on 32 vCPUs (Intel Xeon)."]}}